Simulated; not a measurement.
{"formula": "(NO)(BrOF4)", "space_group": "Pnma", "property": "Bader charges", "method": {"name": "r²SCAN+rVV10, with Bader's analysis of the density", "program": "our DFT code", "known_error": "In our tests on over 100 crystals, our DFT code's and VASP's mean charges of an element differed by 0.01 e in the median, and by about 0.3 e at most, in perchlorates, where our DFT code's match a calculation with all the electrons."}, "notes": ["Sites are numbered by element in the order of the structure's list, and are given only where an element's atoms differ by 0.05 e or more.", "A Bader charge is not an oxidation state: in a salt it's usually smaller, and in an alloy it also counts how the atoms share the space.", "Our own script averages the atoms' charges, and gives any maximum of the density on a bond between two like atoms of a non-metal or metalloid to those atoms.", "The remaining notes are on the crystal's structure and ground state.", "A real form can lie above another if it is made at high pressure or temperature. DFT can also misrank two forms, as r²SCAN puts rutile above anatase, and hcp Co above bcc.", "In a crystal of molecules, the gap in r²SCAN+rVV10 was typically 35 to 45% narrower than by G₀W₀ in our tests."], "structure": {"cell": {"a": 5.528, "b": 5.824, "c": 13.699}, "sites": [["N", "4c", 0.0649, 0.25, 0.1464], ["Br", "4c", 0.3382, 0.25, 0.8536], ["O", "4c", 0.0773, 0.25, 0.5831], ["O", "4c", 0.2418, 0.25, 0.1135], ["F", "8d", 0.0346, 0.5138, 0.2661], ["F", "8d", 0.1815, 0.0271, 0.9305]], "relaxed_in": "r²SCAN+rVV10", "starting_structure": "a measured one from the Crystallography Open Database"}, "values": {"mean_charges_e": {"N": 1.05, "Br": 2.34, "O": -0.56, "F": -0.57}, "charges_of_unlike_sites_e": {"O1": -0.8, "O2": -0.32}, "mean_basin_volumes_Å3": {"N": 9.1, "Br": 10.8, "O": 15.6, "F": 14.7}}, "ground_state": {"method": "r²SCAN+rVV10", "program": "our DFT code", "energy_above_hull_meV_per_atom": 89, "magnetic_order": "none"}, "notes_on_the_results": {"notes": ["The remaining notes are on the crystal's structure and ground state.", "The crystal lies 89 meV per atom above another structure of this formula, one from our own calculations in space group C2/m, made of separate BrF₄ and NO₂ groups."]}, "run_times": {"this_property": ["Our DFT code, r²SCAN+rVV10 single point with Bader charges (32 atoms, 100 k-points): 20 s on 16 vCPUs (AMD EPYC)."]}}